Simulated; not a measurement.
{"formula": "YS2", "space_group": "P2_1/c", "property": "lattice thermal conductivity", "of": {"temperature_K": 300}, "method": {"name": "the phonons' Boltzmann equation with three-phonon, four-phonon and isotope scattering, and wave-like tunnelling between branches, on forces from r²SCAN", "program": "The DFT code, phono3py 4.13 and FourPhonon 1.3, with our own scripts for the force constants", "known_error": "In our test of r²SCAN near 300 K on 44 crystals that are bonded in three dimensions, it lay typically 13% above single crystals' measured values and 50% above polycrystals', and one in ten was off by a factor of 2."}, "notes": ["The conductivity is a mean over directions, for the perfect lattice as it is at 0 K, whether or not that survives to this temperature.", "The force constants were fitted to the forces in 118 randomly displaced supercells, with Born charges found by perturbation theory with r²SCAN.", "The strongest bonds set the cubic forces' share, which says little of a loosely held atom.", "The carriers' medians are weighted by the heat that each mode carries, and that of the free path needn't be the product of the other two. These medians follow whichever modes still carry the heat, so more scattering can raise them.", "Branches are counted from the lowest at each wavevector.", "The phonons' mesh has 735 wavevectors, and a listed mode's share of the heat is that of all its equivalent wavevectors together. The modes nearest Γ also stand for the longer waves that the mesh misses, so their shares, and those of the lowest frequencies, depend on the mesh.", "Tunnelling between branches is in the conductivity, and is left out of the shares of the heat and of the medians.", "An element's sites are numbered in the order in which the structure lists them.", "Wavevectors q are in the reciprocal axes of the conventional cell."], "caution": "The crystal's structure or ground state is in some doubt; see the notes after the results.", "structure": {"cell": {"a": 7.896, "b": 3.908, "c": 7.86, "beta": 90.22}, "sites": [["Y", "4e", 0.2245, 0.2118, 0.371], ["S", "4e", 0.1312, 0.7377, 0.1259], ["S", "4e", 0.4964, 0.6602, 0.3894]], "relaxed_in": "r²SCAN", "starting_structure": "a calculated one from the Alexandria database"}, "values": {"conductivity_W_per_m_K": 2.9, "conductivity_by_axis_W_per_m_K": {"a": 2.7, "b": 3.1, "c": 2.8}, "isotopically_pure_conductivity_W_per_m_K": 2.9, "conductivity_in_100_nm_grains_W_per_m_K": 2.3, "conductivity_by_axis_within_one_100_nm_grain_W_per_m_K": {"a": 2.0, "b": 2.5, "c": 2.3}, "frequency_below_which_heat_is_carried_in_100_nm_grains_cm-1": {"50%": 82, "90%": 178}, "percent_of_heat_by_the_lowest_three_branches_in_100_nm_grains": 55, "lattice_thermal_diffusivity_mm2_per_s": 1.5, "isochoric_heat_capacity_MJ_per_m3_K": 1.87, "heat_carriers": {"median_free_path_nm": 13, "median_speed_km_per_s": 2.8, "median_lifetime_ps": 4.5, "percent_of_heat_capacity_that_carries_half_the_heat": 1.5}, "frequency_below_which_heat_is_carried_cm-1": {"50%": 68, "90%": 164}, "percent_of_heat_by_frequency_cm-1": {"0 to 50": 37, "50 to 75": 18, "75 to 100": 13, "100 to 125": 11, "125 to 150": 8, "150 to 175": 5, "175 to 200": 2, "200 to 225": 1, "over 225": 5}, "percent_of_heat_by_branch": {"1": 20, "2": 20, "3": 23, "4": 4, "5": 2, "6": 2, "7 to 36": 29}, "modes_that_carry_the_most_heat": [{"branch": 3, "at": "q = (1/7, 0, 0)", "equivalent_wavevectors": 2, "frequency_cm-1": 39, "speed_km_per_s": 6.3, "lifetime_ps": 31, "percent_of_heat": 4.1}, {"branch": 3, "at": "q = (0, 1/15, 0)", "equivalent_wavevectors": 2, "frequency_cm-1": 33, "speed_km_per_s": 5.7, "lifetime_ps": 27, "percent_of_heat": 2.6}, {"branch": 3, "at": "q = (1/7, 1/15, 0)", "equivalent_wavevectors": 4, "frequency_cm-1": 49, "speed_km_per_s": 5.8, "lifetime_ps": 13, "percent_of_heat": 2.3}, {"branch": 3, "at": "q = (0, 0, 1/7)", "equivalent_wavevectors": 2, "frequency_cm-1": 35, "speed_km_per_s": 5.7, "lifetime_ps": 19, "percent_of_heat": 2.0}, {"branch": 2, "at": "q = (0, 1/15, 1/7)", "equivalent_wavevectors": 4, "frequency_cm-1": 27, "speed_km_per_s": 3.2, "lifetime_ps": 34, "percent_of_heat": 1.9}, {"branch": 3, "at": "q = (1/7, 0, 1/7)", "equivalent_wavevectors": 2, "frequency_cm-1": 50, "speed_km_per_s": 5.7, "lifetime_ps": 16, "percent_of_heat": 1.5}, {"branch": 3, "at": "q = (0, 1/15, 1/7)", "equivalent_wavevectors": 4, "frequency_cm-1": 49, "speed_km_per_s": 5.5, "lifetime_ps": 7.2, "percent_of_heat": 1.2}, {"branch": 1, "at": "q = (1/7, 1/15, 0)", "equivalent_wavevectors": 4, "frequency_cm-1": 27, "speed_km_per_s": 3.4, "lifetime_ps": 18, "percent_of_heat": 1.1}], "heat_capacity_weighted_anharmonic_linewidth_percent_of_frequency": 1.8, "cubic_forces_at_classical_thermal_displacements_percent_of_harmonic": 15, "four_phonon_percent_of_heat_carrying_phonons_scattering": 6, "tunnelling_percent_of_conductivity": 8}, "ground_state": {"method": "r²SCAN", "program": "dft", "energy_above_hull_meV_per_atom": 17, "magnetic_order": "none"}, "notes_on_the_results": {"notes": ["The conductivity would be 7% higher without four-phonon scattering, and unchanged in the relaxation-time approximation.", "Our own correction for the longest sound waves, which phono3py's mesh samples poorly, gives 11% of the conductivity.", "The grains' walls are taken to scatter every phonon. The conductivity in grains includes 0.22 W/(m K) of tunnelling, which was calculated again with the walls' scattering added to the modes' widths. The values by axis within one grain include tunnelling.", "Tunnelling isn't calculated again for the mean values without four-phonon scattering and with one isotope of each element, but is held at 0.22 W/(m K).", "By the fitted force constants, the lowest optical mode at Γ is 84 cm⁻¹, moving the atoms mostly along c, with 94% of its kinetic energy on Y; and the lowest mode of the waves that double the cell, at q = (1/2, 0, 0), is 54 cm⁻¹, moving the atoms mostly along c, with 76% of its kinetic energy on Y and 24% on S (24% on S1). A mode can be low because its atoms are heavy, so these shares needn't show which atom is held most loosely.", "A separate calculation of its harmonic spectrum, by frozen waves, found no imaginary mode at its own wavevectors.", "The remaining notes are on the crystal's structure and ground state.", "Another structure of this formula, one from OQMD in space group C2/m, lies 14 meV per atom below the crystal.", "At its size, the gap in r²SCAN is typically 20 to 40% too narrow, by our tests, and can be under half the real one."]}, "run_times": {"this_property": ["Drawing of randomly displaced supercells: 1 s on 4 vCPUs (AMD EPYC).", "r²SCAN single point, 28 runs: from 20 s (36 atoms, 2×2×2 k-mesh) to 35 s (36 atoms, 10 k-points) on 4 vCPUs (Intel Xeon), summing to 12 min.", "r²SCAN single point, 94 runs: from 6 s (60 atoms, 4 k-points) to 41 s (60 atoms, 12 k-points) on 16 vCPUs, summing to 17 min.", "r²SCAN DFPT permittivity and Born charges with their ground state (12 atoms, 90 k-points, 960-point k-mesh for the density and further k-points of its own for the field's response): 2.5 min on 16 vCPUs (AMD EPYC).", "phono3py and FourPhonon, phonon Boltzmann transport with three-phonon scattering and randomly sampled four-phonon processes, after a fit of force constants to given forces (12 atoms, 735 three-phonon q-points): 6.5 min on 16 vCPUs (AMD EPYC).", "Together these used 7.7 vCPU-hours."]}}